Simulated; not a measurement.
{"formula": "BaSb", "space_group": "P-62m", "property": "band gap", "method": {"name": "HSE06, without phonons or spin–orbit coupling, but for the values that name the coupling", "program": "dft"}, "notes": ["The change that spin–orbit coupling makes to the gap is from HSE06 made self-consistent with it.", "In our tests on 16 gaps under 4 eV, HSE06 with the coupling was 0.2 eV narrower than measured on average, and it can be 1 eV narrower in an ionic crystal."], "structure": {"cell": {"a": 9.282, "c": 6.895}, "sites": [["Ba", "3f", 0.3137, 0, 0], ["Ba", "3g", 0.6482, 0, 0.5], ["Sb", "2e", 0, 0, 0.2925], ["Sb", "4h", "1/3", "2/3", 0.2125]], "relaxed_in": "r²SCAN+rVV10", "starting_structure": "a calculated one from the Open Quantum Materials Database"}, "values": {"band_gap_eV": 0.71, "gap_type": "indirect", "valence_top_at": "Γ", "conduction_bottom_at": "A", "least_direct_gap_eV": 1.16, "least_direct_gap_at": "A", "band_gap_with_spin_orbit_eV": 0.52, "least_direct_gap_with_spin_orbit_eV": 1.07}, "ground_state": {"method": "r²SCAN+rVV10", "program": "dft", "energy_above_hull_meV_per_atom": 2, "band_gap_eV": 0.42, "band_gap_with_spin_orbit_eV": 0.26, "magnetic_order": "none"}, "notes_on_the_results": {"on_the_method": {"known_error": "In our tests on 27 semiconductors to which it gave under 1 eV, HSE06 missed the measured gap by 0.2 eV on average."}}, "run_times": {"this_property": ["HSE06 single point with band energies, 2 runs (12 atoms): 18 s (12 k-points, bands at 1 k-point) and 48 s (36 k-points, bands at 2 k-points) on 16 vCPUs (AMD EPYC).", "HSE06+SOC single point with band energies (12 atoms, 12 k-points, bands at 1 k-point): 1.7 min on 32 vCPUs (AMD EPYC).", "Together these used 73 vCPU-minutes."]}}